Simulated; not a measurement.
{"series": "Ions by the loss of F from MoF3X, in the gas", "what_changes": "the ligand X", "about": "These values are gathered from the members' own records, and the series may have further members that aren't given here. A pair of members is compared in the methods that have both. The methods disagree on it if two put it in opposite orders, each by more than any stated margin, and it's otherwise too close to tell if one is within that margin. Signs are counted likewise. A percentage is null where the mean size is within the margin. Agreement between methods doesn't show that they're right.", "quantities": [{"quantity": "the threshold at 0 K of dissociative attachment, with the electron on what is lost, in eV", "methods_and_checks": ["A threshold is the least energy that an electron has to bring for the parts at rest, with no barrier or resonance calculated, and a negative one means that the step gives out energy. Single points in PySCF, in a triple-zeta basis with diffuse functions (quadruple zeta for CCSD(T)), on ωB97X-D3(BJ) structures, with a shared spin–orbit shift and, unless the value is vertical, zero-point energy. A member may never have been made. Each ion has the lowest form that any start reached. Other isomers weren't searched for, and may lie lower. Thresholds of attachment aren't checked against measurements."], "members": [{"member": "e⁻ + MoHF3 → MoHF2 + F⁻ (X = H)", "ωB97M-V": 1.84, "PBE0-D3(BJ)": 1.88, "r²SCAN-D4": 2.07, "B2GP-PLYP-D3(BJ)": 1.84, "CCSD(T)": 1.83}, {"member": "e⁻ + MoMeF3 → MoMeF2 + F⁻ (X = Me)", "ωB97M-V": 1.72, "PBE0-D3(BJ)": 1.75, "r²SCAN-D4": 1.94, "B2GP-PLYP-D3(BJ)": 1.73, "CCSD(T)": 1.71}, {"member": "e⁻ + MoF4 → MoF3 + F⁻ (X = F)", "ωB97M-V": 1.15, "PBE0-D3(BJ)": 1.22, "r²SCAN-D4": 1.42, "B2GP-PLYP-D3(BJ)": 1.16, "CCSD(T)": 1.11}, {"member": "e⁻ + MoF3Cl → MoF2Cl + F⁻ (X = Cl)", "ωB97M-V": 1.2, "PBE0-D3(BJ)": 1.28, "r²SCAN-D4": 1.5, "B2GP-PLYP-D3(BJ)": 1.22, "CCSD(T)": 1.17}, {"member": "e⁻ + MoF3(NH2) → MoF2(NH2) + F⁻ (X = NH2, amido)", "ωB97M-V": 1.24, "PBE0-D3(BJ)": 1.27, "r²SCAN-D4": 1.46, "B2GP-PLYP-D3(BJ)": 1.22, "CCSD(T)": 1.18}], "agreement": {"margin": 0.05, "all methods": {"on_each_member's_sign": {"agree": 5, "disagree": 0}, "on_each_pair's_order": {"agree": 7, "disagree": 0, "too_close_to_tell": 3}}, "PBE0-D3(BJ) against ωB97M-V": {"on_each_member's_sign": {"agree": 5, "disagree": 0}, "on_each_pair's_order": {"agree": 7, "disagree": 0, "too_close_to_tell": 3}, "mean_difference": 0.05, "mean_absolute_difference_as_percent_of_the_mean_size": 3.5, "mean_absolute_difference_in_changes_between_members_as_percent_of_their_mean_size": 7.4}, "r²SCAN-D4 against ωB97M-V": {"on_each_member's_sign": {"agree": 5, "disagree": 0}, "on_each_pair's_order": {"agree": 7, "disagree": 0, "too_close_to_tell": 3}, "mean_difference": 0.248, "mean_absolute_difference_as_percent_of_the_mean_size": 17.3, "mean_absolute_difference_in_changes_between_members_as_percent_of_their_mean_size": 11.1}, "B2GP-PLYP-D3(BJ) against ωB97M-V": {"on_each_member's_sign": {"agree": 5, "disagree": 0}, "on_each_pair's_order": {"agree": 8, "disagree": 0, "too_close_to_tell": 2}, "mean_difference": 0.004, "mean_absolute_difference_as_percent_of_the_mean_size": 0.8, "mean_absolute_difference_in_changes_between_members_as_percent_of_their_mean_size": 4.7}, "CCSD(T) against ωB97M-V": {"on_each_member's_sign": {"agree": 5, "disagree": 0}, "on_each_pair's_order": {"agree": 8, "disagree": 0, "too_close_to_tell": 2}, "mean_difference": -0.03, "mean_absolute_difference_as_percent_of_the_mean_size": 2.1, "mean_absolute_difference_in_changes_between_members_as_percent_of_their_mean_size": 6.8}}}, {"quantity": "the threshold at 0 K of dissociative ionisation, in eV", "methods_and_checks": ["A threshold is the least energy that an electron has to bring for the parts at rest, with no barrier or resonance calculated, and a negative one means that the step gives out energy. Single points in PySCF, in a triple-zeta basis with diffuse functions (quadruple zeta for CCSD(T)), on ωB97X-D3(BJ) structures, with a shared spin–orbit shift and, unless the value is vertical, zero-point energy. A member may never have been made. Each ion has the lowest form that any start reached. Other isomers weren't searched for, and may lie lower. The check that follows covers only the members that are marked as within it. On 16 measured thresholds of dissociative ionisation (of halomethanes, three hydrides and three carbonyls), ωB97M-V is off by a mean of 0.25 eV (2.1%), which passes the limit of 3% that was set beforehand, as do its trends."], "members": [{"member": "e⁻ + MoHF3 → MoHF2⁺ + F + 2 e⁻ (X = H)", "ωB97M-V": 14.21, "PBE0-D3(BJ)": 14.14, "r²SCAN-D4": 14.25, "B2GP-PLYP-D3(BJ)": 14.18, "CCSD(T)": 14.18}, {"member": "e⁻ + MoMeF3 → MoMeF2⁺ + F + 2 e⁻ (X = Me)", "ωB97M-V": 13.54, "PBE0-D3(BJ)": 13.44, "r²SCAN-D4": 13.52, "B2GP-PLYP-D3(BJ)": 13.51, "CCSD(T)": 13.54}, {"member": "e⁻ + MoF4 → MoF3⁺ + F + 2 e⁻ (X = F)", "ωB97M-V": 14.03, "PBE0-D3(BJ)": 13.97, "r²SCAN-D4": 14.02, "B2GP-PLYP-D3(BJ)": 14.01, "CCSD(T)": 14.01}, {"member": "e⁻ + MoF3Cl → MoF2Cl⁺ + F + 2 e⁻ (X = Cl)", "ωB97M-V": 13.82, "PBE0-D3(BJ)": 13.74, "r²SCAN-D4": 13.83, "B2GP-PLYP-D3(BJ)": 13.75, "CCSD(T)": 13.77}, {"member": "e⁻ + MoF3(NH2) → MoF2(NH2)⁺ + F + 2 e⁻ (X = NH2, amido)", "ωB97M-V": 12.99, "PBE0-D3(BJ)": 12.87, "r²SCAN-D4": 12.95, "B2GP-PLYP-D3(BJ)": 12.97, "CCSD(T)": 12.93}], "agreement": {"margin": 0.05, "all methods": {"on_each_member's_sign": {"agree": 5, "disagree": 0}, "on_each_pair's_order": {"agree": 10, "disagree": 0}}, "PBE0-D3(BJ) against ωB97M-V": {"on_each_member's_sign": {"agree": 5, "disagree": 0}, "on_each_pair's_order": {"agree": 10, "disagree": 0}, "mean_difference": -0.086, "mean_absolute_difference_as_percent_of_the_mean_size": 0.6, "mean_absolute_difference_in_changes_between_members_as_percent_of_their_mean_size": 5.1}, "r²SCAN-D4 against ωB97M-V": {"on_each_member's_sign": {"agree": 5, "disagree": 0}, "on_each_pair's_order": {"agree": 10, "disagree": 0}, "mean_difference": -0.004, "mean_absolute_difference_as_percent_of_the_mean_size": 0.2, "mean_absolute_difference_in_changes_between_members_as_percent_of_their_mean_size": 6.5}, "B2GP-PLYP-D3(BJ) against ωB97M-V": {"on_each_member's_sign": {"agree": 5, "disagree": 0}, "on_each_pair's_order": {"agree": 10, "disagree": 0}, "mean_difference": -0.034, "mean_absolute_difference_as_percent_of_the_mean_size": 0.2, "mean_absolute_difference_in_changes_between_members_as_percent_of_their_mean_size": 3.8}, "CCSD(T) against ωB97M-V": {"on_each_member's_sign": {"agree": 5, "disagree": 0}, "on_each_pair's_order": {"agree": 10, "disagree": 0}, "mean_difference": -0.032, "mean_absolute_difference_as_percent_of_the_mean_size": 0.2, "mean_absolute_difference_in_changes_between_members_as_percent_of_their_mean_size": 5.1}}}, {"quantity": "the threshold at 0 K of dissociative attachment, with the electron on what remains, in eV", "methods_and_checks": ["A threshold is the least energy that an electron has to bring for the parts at rest, with no barrier or resonance calculated, and a negative one means that the step gives out energy. Single points in PySCF, in a triple-zeta basis with diffuse functions (quadruple zeta for CCSD(T)), on ωB97X-D3(BJ) structures, with a shared spin–orbit shift and, unless the value is vertical, zero-point energy. A member may never have been made. Each ion has the lowest form that any start reached. Other isomers weren't searched for, and may lie lower. Thresholds of attachment aren't checked against measurements."], "members": [{"member": "e⁻ + MoHF3 → MoHF2⁻ + F (X = H)", "ωB97M-V": 3.85, "PBE0-D3(BJ)": 3.77, "r²SCAN-D4": 4.06, "B2GP-PLYP-D3(BJ)": 3.87, "CCSD(T)": 3.78}, {"member": "e⁻ + MoMeF3 → MoMeF2⁻ + F (X = Me)", "ωB97M-V": 4.03, "PBE0-D3(BJ)": 3.96, "r²SCAN-D4": 4.24, "B2GP-PLYP-D3(BJ)": 4.04, "CCSD(T)": 3.94}, {"member": "e⁻ + MoF4 → MoF3⁻ + F (X = F)", "note": "The triplet of MoF3⁻ lies too close to its quintet to be sure of its spin.", "ωB97M-V": 3.3, "PBE0-D3(BJ)": 3.24, "r²SCAN-D4": 3.53, "B2GP-PLYP-D3(BJ)": 3.29, "CCSD(T)": 3.18}, {"member": "e⁻ + MoF3Cl → MoF2Cl⁻ + F (X = Cl)", "ωB97M-V": 2.85, "PBE0-D3(BJ)": 2.85, "r²SCAN-D4": 3.18, "B2GP-PLYP-D3(BJ)": 2.89, "CCSD(T)": 2.77}, {"member": "e⁻ + MoF3(NH2) → MoF2(NH2)⁻ + F (X = NH2, amido)", "note": "The quintet of MoF2(NH2)⁻ lies too close to its triplet to be sure of its spin. In the reference determinant of B2GP-PLYP-D3(BJ), MoF2(NH2)⁻ is a mixture of spins (⟨S²⟩ is 2.24, against 2.00 for a pure triplet), which makes B2GP-PLYP-D3(BJ) less sure.", "ωB97M-V": 3.81, "PBE0-D3(BJ)": 3.87, "r²SCAN-D4": 4.1, "B2GP-PLYP-D3(BJ)": 3.83, "CCSD(T)": 3.69}], "agreement": {"margin": 0.05, "all methods": {"on_each_member's_sign": {"agree": 5, "disagree": 0}, "on_each_pair's_order": {"agree": 9, "disagree": 1}}, "PBE0-D3(BJ) against ωB97M-V": {"on_each_member's_sign": {"agree": 5, "disagree": 0}, "on_each_pair's_order": {"agree": 9, "disagree": 0, "too_close_to_tell": 1}, "mean_difference": -0.03, "mean_absolute_difference_as_percent_of_the_mean_size": 1.5, "mean_absolute_difference_in_changes_between_members_as_percent_of_their_mean_size": 12.0}, "r²SCAN-D4 against ωB97M-V": {"on_each_member's_sign": {"agree": 5, "disagree": 0}, "on_each_pair's_order": {"agree": 9, "disagree": 0, "too_close_to_tell": 1}, "mean_difference": 0.254, "mean_absolute_difference_as_percent_of_the_mean_size": 7.1, "mean_absolute_difference_in_changes_between_members_as_percent_of_their_mean_size": 11.0}, "B2GP-PLYP-D3(BJ) against ωB97M-V": {"on_each_member's_sign": {"agree": 5, "disagree": 0}, "on_each_pair's_order": {"agree": 9, "disagree": 0, "too_close_to_tell": 1}, "mean_difference": 0.016, "mean_absolute_difference_as_percent_of_the_mean_size": 0.6, "mean_absolute_difference_in_changes_between_members_as_percent_of_their_mean_size": 3.8}, "CCSD(T) against ωB97M-V": {"on_each_member's_sign": {"agree": 5, "disagree": 0}, "on_each_pair's_order": {"agree": 9, "disagree": 0, "too_close_to_tell": 1}, "mean_difference": -0.096, "mean_absolute_difference_as_percent_of_the_mean_size": 2.7, "mean_absolute_difference_in_changes_between_members_as_percent_of_their_mean_size": 4.8}}}]}